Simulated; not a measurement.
{"kind": "the pinning of a ferroelectric domain wall by a point defect", "material": "HfO₂", "phase": "the polar orthorhombic phase (Pca2₁), with its long axis a, its polar and spacer layers of oxygen stacked along b, and its polar axis c. Its non-polar parent is taken as the cubic fluorite", "condition": "on its own relaxed lattice", "wall": "180° wall on (100), with the tetragonal pattern kept and the polar layers in register", "domains": "B is A under the operation (−a,b,−c) about a cation's site of the cubic fluorite. The tetragonal pattern is the oxygen columns' alternating shift along a.", "route": "As the wall moves, each oxygen stays within its own tetrahedron of cations.", "defect": "a vacancy of O, with a charge of +2", "site": "at (0.25, 0.25, 0.25) of the non-polar parent's cell. The oxygen's site has 4 cation neighbours in A and 4 in B", "method": "Plane-wave PAW DFT at 0 K, with no applied field and no zero-point energy, in our DFT code, whose builds are named with the runs below. The main method is r²SCAN+rVV10, on whose forces the structures were relaxed. The periodic cell has 192 sites and two walls, and is 42 Å long. Its vectors are held at the clean cell's, midway through a step. The defect repeats every 7.1 Å along the wall, one to 51 Å², and every energy is for that area. A uniform background balances its charge, with no correction. Its images make a charged sheet, whose field can attract a wall that is more polarisable than a domain. One wall was put at 6 places, 2.6 Å apart. At each, the defect began on its own site, wherever the switching had carried that, and its diffusion wasn't searched. Deep in a domain the defect lies 10.5 Å or more from either wall. Each time DFT relaxed it, the learned potential PET-MAD then relaxed 11 shaken copies, and DFT tried the lowest other forms that it found, and those from the wall's other places, if any. PET-MAD also relaxed up to 19 starts each time with one nearby oxygen moved by about 1 Å. DFT tried up to three low forms from those, and any like forms from the other places, short of a hop, which lowered none of the structures. A wall's stated distance leaves out any slide or lean of under a fifth of a step. At its lowest place, the host's moves and any empty site count from a clean cell whose wall lies only about there, which can shift them by 0.1 Å or more. A climbing elastic band joins each place to the next. It began on the clean wall's path, and on another too where PET-MAD found a lower one from other orders of the moving rows. The values in r²SCAN, PBEsol, LDA and HSE06 are single points on the main method's structures, stretched to each one's own lattice, which tend to agree better than separate relaxations would. Our DFT code's energies are on a shifted 2×2×1 k-mesh, at a cutoff of 540 eV (510 in HSE06). Its search for lower electronic states was on for each of those points, which were closed shells, without spin.", "numerical_checks": "For 55 cases in AlN, GaN and ZnO, a cell of 1.5 or 2 times the area, with longer columns, changed 54 bindings by 0.012 eV on average (7% of their mean size, and 0.15 eV at most, though some under 0.04 eV rose by half or more), and one by 0.22 eV, or 46% (GaN's N vacancy with a charge of +3, which took another form in the wider cell). But the barrier through the defect, less the clean wall's, fell in 46 of the 47 that have one, on average by about 100% of its mean size, and in nine enough to change its sign. For three defects in PbTiO₃, at 2.25 times the area, those two changes were 27% and 87%. For six at HfO₂'s Pbca wall, at twice the area, they were 7% and 104%, and for a charged vacancy the second changed sign. At another of HfO₂'s (010) walls three bindings fell by 8 to 38%, most for a charged vacancy that had held the wall partway through a step. So barriers, and such bindings, hold only for the cell that is named. Other walls of fluorites, and the niobates, hadn't been compared so. In 16 cases VASP's bindings on the same structures differed by 4% on average. Three times as many shaken copies changed none of 15 defects in AlN, HfO₂ and PbTiO₃ by over 1 meV, but shakes can miss a lower form altogether. Only fluorites can have had such starts, and the method says if they did. ", "series": ["The 180° wall on (100), with the tetragonal pattern kept and the polar layers in register, moving so that each oxygen stays within its own tetrahedron of cations, in HfO₂, on its own relaxed lattice, with a defect at (0.25, 0.25, 0.25) of the non-polar parent's cell, in a supercell of 192 sites, changing the defect", "The 180° wall on (100), with the tetragonal pattern kept and the polar layers in register, moving so that each oxygen stays within its own tetrahedron of cations, with a vacancy of O, with a charge of +2, at (0.25, 0.25, 0.25) of the non-polar parent's cell, in a supercell of 192 sites, changing the crystal"], "lab_check": "No measured wall energy, barrier or binding energy was found for HfO₂ or ZrO₂, so these values are unchecked. Of the first twelve 180° walls calculated in Hf₀.₅Zr₀.₅O₂, the main method's lowest is the one that is locally Pbca, which is the one that has been imaged (PMC8814215). That is a weak test, since earlier calculations agree. A preprint's line scans find more La at two of HfO₂'s walls than in the domains (arXiv:2603.15041), and our mark, set beforehand, was that La paired with a vacancy binds by over 0.05 eV at more than half of the walls. It does so at four of the six that were calculated, one of them by only 0.07 eV, and the other two give no binding, since the vacancy hops. That too is weak, as it tests only a sign, and our rule for telling a hop was settled after those runs.", "doubts": ["A free wall's step shifts one domain by 0.7 Å against the other. The fixed cell hinders that, which favours places midway through a step.", "Some of these results are doubtful; see the notes after them."], "frame": "The wall lies in the xy plane, with the domain A above it and B below, and a step moves it upwards, so that B grows. From the non-polar parent, A's cations are shifted against its anions towards +x, and B's towards −x, and at a 90° wall both towards +z as well. A row is a line of atoms along x.", "meanings": "The binding energy is how far the lowest of the wall's places lies below the defect deep in the domain that it prefers. It's about zero or negative for a defect that repels the wall. It's counted from the named site, and another may be far lower even in a domain. The highest climb is the largest rise from any place to a later one as the wall passes, where steps beyond those calculated are taken to have the clean barrier.", "binding_energy_eV": {"r²SCAN+rVV10": 0.304, "r²SCAN": 0.287, "PBEsol": 0.274, "LDA": 0.293, "HSE06": 0.29}, "energy_deep_in_B_less_that_deep_in_A_eV": {"r²SCAN+rVV10": -0.017, "r²SCAN": -0.019, "PBEsol": -0.014, "LDA": -0.009, "HSE06": -0.017}, "clean_wall's_barrier_eV": {"r²SCAN+rVV10": 0.308, "r²SCAN": 0.321, "PBEsol": 0.321, "LDA": 0.316, "HSE06": 0.337}, "barrier_of_the_step_through_the_defect_upwards_and_downwards_eV": {"r²SCAN+rVV10": [0.235, 0.026], "r²SCAN": [0.282, 0.049], "PBEsol": [0.239, 0.036], "LDA": [0.183, 0.007], "HSE06": [0.296, 0.045]}, "highest_climb_to_pass_the_defect_upwards_and_downwards_eV": {"r²SCAN+rVV10": [0.612, 0.629], "r²SCAN": [0.608, 0.627], "PBEsol": [0.595, 0.608], "LDA": [0.609, 0.618], "HSE06": [0.627, 0.644]}, "agreement": "The methods agree on the sign of the defect's binding energy to the wall, and span 10% of the largest value. The methods agree on the sign of the barrier of the step through the defect, as the mean of its two directions, less the clean wall's, and span 29% of the largest value. The methods agree on the sign of the highest climb to pass the defect, in the harder direction, less the clean wall's barrier, and span 10% of the largest value.", "as_the_wall_passes": {"states": ["defect deep in A", "wall 5.3 Å below the defect", "top of band 1", "wall 2.0 Å below the defect", "top of band 2", "wall 0.0 Å below the defect", "top of band 3", "wall 2.6 Å above the defect", "top of band 4", "wall 5.2 Å above the defect", "top of band 5", "wall 7.8 Å above the defect", "defect deep in B"], "energies_eV": {"r²SCAN+rVV10": [0.0, -0.14, 0.018, -0.172, -0.063, -0.321, -0.087, -0.113, 0.047, -0.074, 0.188, -0.047, -0.017], "r²SCAN": [0.0, -0.135, 0.072, -0.134, 0.003, -0.306, -0.025, -0.073, 0.1, -0.067, 0.2, -0.049, -0.019], "PBEsol": [0.0, -0.149, 0.038, -0.158, -0.024, -0.288, -0.049, -0.085, 0.076, -0.054, 0.212, -0.037, -0.014], "LDA": [0.0, -0.172, -0.027, -0.216, -0.116, -0.301, -0.119, -0.126, 0.015, -0.054, 0.211, -0.031, -0.009], "HSE06": [0.0, -0.147, 0.084, -0.141, -0.01, -0.307, -0.011, -0.056, 0.114, -0.062, 0.21, -0.047, -0.017]}}, "in_r²SCAN+rVV10": {"clean_wall_energy_mJ_per_m2": 276, "single_domain": {"lattice_Å": {"a": 5.231, "b": 5.018, "c": 5.043}, "change_of_polarisation_as_the_wall_passes_by_Berry_phases_µC_per_cm2": 108.0}, "deep_in_A": {"a vacancy of O": {"distances_of_the_nearest_counter_ions_from_the_empty_site_Å": [2.29, 2.29, 2.41, 2.44]}, "furthest_move_of_a_host_atom": "O, by 0.34 Å"}, "deep_in_B": {"a vacancy of O": {"distances_of_the_nearest_counter_ions_from_the_empty_site_Å": [2.29, 2.29, 2.41, 2.43]}, "furthest_move_of_a_host_atom": "O, by 0.34 Å"}, "at_the_lowest_of_the_wall's_places": {"a vacancy of O": {"distances_of_the_nearest_counter_ions_from_the_empty_site_Å": [2.26, 2.35, 2.42, 2.44]}, "furthest_move_of_a_host_atom": "O, by 0.40 Å"}}, "from_the_last_filled_level_to_the_first_empty_one_on_the_k-mesh_deep_in_A_deep_in_B_and_at_the_lowest_place_eV": {"about": "The charged sheet bends the bands across this cell, which can narrow these by 1 eV or more, and in a squat cell its images can widen them. So they're neither the crystal's gap nor a lone defect's level.", "r²SCAN+rVV10": [2.46, 2.5, 2.69], "HSE06": [3.38, 3.42, 3.63], "with_the_walls_and_no_defect": {"r²SCAN+rVV10": 4.85, "HSE06": 6.02}}, "structure_in_r²SCAN+rVV10": {"about": "The atoms within 3.9 Å of the defect at the lowest of the wall's places, in Å from it.", "atoms": ["O 0.232 -2.117 0.470", "O -2.203 -0.148 0.211", "Hf -1.436 0.915 -1.490", "Hf -1.108 -1.221 1.669", "Hf 1.571 1.254 1.343", "Hf 1.273 -1.660 -1.251", "O 0.196 0.191 2.422", "O 2.426 -0.216 0.151", "O 0.097 2.441 0.567", "O -0.154 -0.504 -2.477", "O 0.327 1.860 -1.920", "O -2.419 2.232 -0.322", "O 2.394 -0.445 -2.475", "O 2.620 2.280 -0.294", "O -2.696 -0.459 -2.414", "O -2.423 -2.737 -0.294", "O -2.323 0.194 2.833", "O 0.293 -3.210 -1.967", "Hf 1.130 3.512 -1.060", "O 2.624 -2.786 -0.322"]}, "notes_on_the_results": {"doubts": ["The clean barrier in this cell is 12% below that of the same wall in its narrowest cell, for equal areas."]}, "run_times": ["r²SCAN+rVV10 relaxation of the unit cell in our DFT code, with starts or steps proposed by the learned potential PET-MAD, and its Berry phases (12 atoms): 73 s on 8 vCPUs (AMD EPYC).", "r²SCAN+rVV10 relaxations and elastic bands of a clean wall in our DFT code, with starts or steps proposed by the learned potential PET-MAD (96 atoms): 3,454 s on 8 vCPUs (AMD EPYC).", "r²SCAN+rVV10 single points in our DFT code, with a search for lower electronic states (96 atoms): 697 s on 8 vCPUs (AMD EPYC).", "r²SCAN+rVV10 relaxations and elastic bands of the clean wall in the defect's cell, in our DFT code, with starts or steps proposed by the learned potential PET-MAD (192 atoms): 2,606 s on 32 vCPUs (AMD EPYC).", "r²SCAN+rVV10 relaxations of the defect with the wall at one place, in our DFT code, with starts or steps proposed by the learned potential PET-MAD, 8 runs (191 atoms): 462 to 1,355 s each on 16 vCPUs (AMD EPYC, Intel Xeon).", "r²SCAN+rVV10 relaxations in our DFT code, where the defect's forms at the wall's places differed, from each other's: 13 s on 16 vCPUs (Intel Xeon).", "a search by the learned potential PET-MAD for forms of the defect with one anion moved far, and r²SCAN+rVV10 relaxations in our DFT code of any low ones, 8 runs (191 atoms): 233 to 608 s each on 16 vCPUs (AMD EPYC, Intel Xeon).", "r²SCAN+rVV10 elastic bands of one step of the wall, in our DFT code, with starts or steps proposed by the learned potential PET-MAD, 5 runs (191 atoms): 1,260 to 2,830 s each on 16 vCPUs (AMD EPYC, Intel Xeon).", "r²SCAN+rVV10 single points in our DFT code, with a search for lower electronic states, 2 runs (191 to 192 atoms): 1,169 to 2,965 s each on 16 vCPUs (AMD EPYC).", "r²SCAN relaxation of the unit cell in our DFT code, with starts or steps proposed by the learned potential PET-MAD, and its Berry phases (12 atoms): 61 s on 8 vCPUs (AMD EPYC).", "r²SCAN single points in our DFT code, with a search for lower electronic states, 2 runs (191 to 192 atoms): 1,146 to 3,021 s each on 16 vCPUs (AMD EPYC).", "PBEsol relaxation of the unit cell in our DFT code, with starts or steps proposed by the learned potential PET-MAD, and its Berry phases (12 atoms): 63 s on 8 vCPUs (AMD EPYC).", "PBEsol single points in our DFT code, with a search for lower electronic states, 2 runs (191 to 192 atoms): 296 to 744 s each on 16 vCPUs (AMD EPYC, Intel Xeon).", "LDA relaxation of the unit cell in our DFT code, with starts or steps proposed by the learned potential PET-MAD, and its Berry phases (12 atoms): 55 s on 8 vCPUs (AMD EPYC).", "LDA single points in our DFT code, with a search for lower electronic states, 2 runs (191 to 192 atoms): 282 to 1,300 s each on 16 vCPUs (AMD EPYC, Intel Xeon).", "HSE06 relaxation of the unit cell in our DFT code, with starts or steps proposed by the learned potential PET-MAD (12 atoms): 63 s on 8 vCPUs (AMD EPYC).", "HSE06 single points in our DFT code, with a search for lower electronic states, 2 runs (191 to 192 atoms): 195 to 353 s each on one H100."]}